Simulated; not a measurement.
{"material": "amorphous La₀.₆Ca₀.₄O₁.₃ on GaN", "family": "amorphous insulators on GaN and silicon carbide", "design": {"channel": "GaN", "host": "La", "guest": "Ca", "share": 0.4, "nitrogen": 0}, "what": "one cell of amorphous La₀.₆Ca₀.₄O₁.₃", "formula": "Ca17La26O56", "method": "Quenched from the melt with the learned potential PET-MAD, which also gave the vibrations, and relaxed with its cell in r²SCAN (our DFT code). The gap with vibrations is from one snapshot, so its difference from the gap at rest is noisy. A gap is at Γ. It passes over one filled level for every 20 anions, and up to as many empty ones that are spread over fewer than ten atoms. The optical permittivity is from r²SCAN in VASP.", "check_against_measurements": {"summary": "Barriers for holes were compared with 18 photoemission values from three groups, mostly of simple oxides on GaN. A change of insulator within one group's values was 0.63 eV off, against 1.03 eV for predicting no change, but among the metal oxides alone it was hardly better than predicting no change. Barriers for electrons failed the same check (1.6 eV off, no better than no change), and oxynitrides, the interface's own dipole and the other properties are unchecked.", "properties": {"barrier for holes": {"bar": "missed, with an error in a change of 0.63 eV, where 0.5 was allowed and predicting no change gives 1.03", "least_change_taken_as_resolved": "0.65 eV"}}, "failed": {"barrier for electrons": "an error in a change of 1.63 eV, against a bar of 0.50 and 1.60 for predicting no change"}}, "known_limit": "Against 12 measured cases on GaN and SiC, ten of this method's conduction edges were within about 0.8 eV, as often high as low. MgO's was about 3 eV too low, and that of an oxide of Al and Ti 1.5 eV too high. So a change in the barrier for electrons between insulators was no better than predicting none.", "caveats": ["By our own rule, a cell is partly crystallised if its cations' strongest Bragg peak is over half a perfect crystal's. Glassy ones have 0.15 to 0.4 of it, and some lie between.", "The hybrid's gaps of these glasses can miss those of real films by about 2 eV either way. Silica's is 9.9 eV against a measured 8.9 (Afanas'ev and Stesmans, 2000), and MgO's barriers on GaN are 2.3 eV for holes and 0.1 for electrons, against a measured 1.2 and 2.8 (Supardan and colleagues, 2019)."], "quench_ps": 13.8, "partly_crystallised": false, "density_g_cm3": 4.863, "optical_permittivity_zz": 3.74, "gap_ev": {"r2scan": 3.344, "hse06": 4.323, "dielectric_dependent_pbe0": 5.202, "dielectric_dependent_pbe0_with_vibrations": 4.85}, "cations": {"Ca": {"anions_around": 5.0, "median_bond_angstrom": 2.317}, "La": {"anions_around": 5.962, "median_bond_angstrom": 2.417}}, "largest_force_left_ev_angstrom": 0.022, "structure_from_learned_potential": {"lattice_angstrom": [[12.035, 0.0, 0.0], [0.0, 12.035, 0.0], [0.0, 0.0, 12.035]], "sites_fractional": [["O", 0.6002, 0.4099, 0.6359], ["Ca", 0.7375, 0.556, 0.5211], ["Ca", 0.4836, 0.1119, 0.5512], ["Ca", 0.7179, 0.3146, 0.002], ["O", 0.6719, 0.9016, 0.8618], ["O", 0.8801, 0.962, 0.34], ["La", 0.8112, 0.8064, 0.762], ["Ca", 0.1147, 0.8398, 0.2364], ["Ca", 0.7189, 0.2573, 0.2918], ["La", 0.2267, 0.3668, 0.9196], ["O", 0.3522, 0.9485, 0.859], ["O", 0.1547, 0.0024, 0.331], ["Ca", 0.9986, 0.1027, 0.3311], ["La", 0.7803, 0.8056, 0.2972], ["O", 0.7094, 0.4063, 0.4054], ["O", 0.7686, 0.6838, 0.1322], ["O", 0.0748, 0.7604, 0.7325], ["O", 0.3746, 0.0795, 0.3894], ["La", 0.2663, 0.8185, 0.7305], ["O", 0.8149, 0.4199, 0.1302], ["La", 0.5094, 0.2862, 0.7961], ["Ca", 0.5204, 0.988, 0.7906], ["O", 0.079, 0.1667, 0.1656], ["O", 0.1332, 0.7841, 0.4243], ["O", 0.8804, 0.8884, 0.6052], ["La", 0.9426, 0.3002, 0.7866], ["O", 0.6216, 0.1179, 0.6792], ["La", 0.4364, 0.5947, 0.901], ["O", 0.8827, 0.4728, 0.8641], ["Ca", 0.005, 0.0005, 0.6866], ["O", 0.331, 0.4926, 0.0298], ["O", 0.5771, 0.442, 0.9316], ["La", 0.9003, 0.5797, 0.0351], ["O", 0.2541, 0.7262, 0.9091], ["La", 0.9759, 0.4136, 0.4466], ["O", 0.3724, 0.2056, 0.6706], ["O", 0.3153, 0.5493, 0.2958], ["Ca", 0.4574, 0.5366, 0.6326], ["O", 0.2772, 0.7555, 0.1856], ["La", 0.0047, 0.5741, 0.7308], ["O", 0.4202, 0.0088, 0.1465], ["La", 0.3403, 0.8643, 0.0331], ["La", 0.2429, 0.3425, 0.6291], ["O", 0.0914, 0.4512, 0.2753], ["La", 0.7271, 0.2697, 0.5832], ["O", 0.8736, 0.4042, 0.6157], ["Ca", 0.7333, 0.5327, 0.2531], ["O", 0.6096, 0.8463, 0.2081], ["O", 0.0415, 0.7077, 0.1037], ["Ca", 0.6524, 0.7969, 0.0333], ["O", 0.1323, 0.304, 0.4729], ["O", 0.9082, 0.2661, 0.326], ["La", 0.4604, 0.6955, 0.243], ["O", 0.0705, 0.5662, 0.5404], ["O", 0.36, 0.4422, 0.775], ["O", 0.08, 0.4543, 0.0294], ["O", 0.8398, 0.6451, 0.3923], ["O", 0.3619, 0.229, 0.92], ["O", 0.6462, 0.1408, 0.4284], ["Ca", 0.481, 0.4041, 0.1145], ["O", 0.5499, 0.5247, 0.2348], ["O", 0.8776, 0.2041, 0.9677], ["O", 0.3451, 0.6947, 0.6035], ["O", 0.6582, 0.8823, 0.4415], ["O", 0.6069, 0.2604, 0.142], ["La", 0.5353, 0.9878, 0.3137], ["La", 0.2571, 0.367, 0.3319], ["La", 0.2352, 0.6306, 0.46], ["La", 0.756, 0.0944, 0.8306], ["O", 0.1091, 0.4082, 0.7574], ["Ca", 0.4803, 0.1587, 0.0533], ["La", 0.7082, 0.4991, 0.7823], ["O", 0.5653, 0.6392, 0.7547], ["Ca", 0.9679, 0.7403, 0.5158], ["O", 0.483, 0.7243, 0.0392], ["Ca", 0.5239, 0.45, 0.403], ["O", 0.8751, 0.1433, 0.6632], ["Ca", 0.2705, 0.1019, 0.7919], ["La", 0.1932, 0.5816, 0.1365], ["O", 0.1503, 0.9413, 0.0637], ["La", 0.2654, 0.9422, 0.4744], ["O", 0.5593, 0.6117, 0.4763], ["O", 0.83, 0.6404, 0.6631], ["O", 0.3479, 0.2762, 0.1908], ["O", 0.9424, 0.9568, 0.8621], ["O", 0.3502, 0.4361, 0.4997], ["O", 0.1868, 0.9857, 0.6553], ["La", 0.2634, 0.1001, 0.2124], ["O", 0.9045, 0.704, 0.8917], ["O", 0.7336, 0.2987, 0.7948], ["O", 0.4229, 0.8337, 0.3912], ["La", 0.0288, 0.085, 0.9916], ["La", 0.0647, 0.8026, 0.9337], ["Ca", 0.7787, 0.0077, 0.5008], ["O", 0.5907, 0.142, 0.9095], ["La", 0.5297, 0.7865, 0.5497], ["O", 0.4338, 0.9383, 0.6232], ["O", 0.1112, 0.1863, 0.8552], ["La", 0.985, 0.3339, 0.1534]]}, "structure_after_r2scan": {"lattice_angstrom": [[11.896, -0.093, -0.191], [-0.093, 12.247, -0.275], [-0.191, -0.275, 12.172]], "sites_fractional": [["O", 0.6073, 0.4214, 0.6431], ["Ca", 0.7353, 0.5548, 0.5268], ["Ca", 0.4757, 0.125, 0.5455], ["Ca", 0.7148, 0.311, 0.0034], ["O", 0.6702, 0.925, 0.7684], ["O", 0.8728, 0.9694, 0.3455], ["La", 0.8177, 0.8078, 0.7563], ["Ca", 0.1237, 0.8326, 0.2337], ["Ca", 0.7108, 0.2506, 0.2983], ["La", 0.2295, 0.361, 0.916], ["O", 0.3485, 0.9448, 0.8538], ["O", 0.1521, 0.9978, 0.3265], ["Ca", 0.998, 0.1044, 0.3272], ["La", 0.7847, 0.8015, 0.3182], ["O", 0.704, 0.4042, 0.4072], ["O", 0.7756, 0.6729, 0.1598], ["O", 0.0528, 0.7491, 0.7461], ["O", 0.376, 0.0743, 0.3865], ["La", 0.2514, 0.8123, 0.7337], ["O", 0.8201, 0.4276, 0.1216], ["La", 0.5081, 0.2913, 0.7971], ["Ca", 0.508, 0.0048, 0.7764], ["O", 0.083, 0.1649, 0.1658], ["O", 0.1392, 0.7774, 0.4204], ["O", 0.8936, 0.8862, 0.5996], ["La", 0.9435, 0.3044, 0.7983], ["O", 0.6042, 0.1531, 0.6812], ["La", 0.433, 0.5923, 0.9042], ["O", 0.8984, 0.4894, 0.8617], ["Ca", 0.0042, 0.0118, 0.6911], ["O", 0.3319, 0.4899, 0.0299], ["O", 0.5751, 0.4413, 0.9367], ["La", 0.8978, 0.5828, 0.0401], ["O", 0.2476, 0.7282, 0.9066], ["La", 0.9725, 0.4138, 0.4366], ["O", 0.3582, 0.2072, 0.6664], ["O", 0.3263, 0.5425, 0.294], ["Ca", 0.4611, 0.5408, 0.636], ["O", 0.2842, 0.7507, 0.1795], ["La", 0.0049, 0.5594, 0.7152], ["O", 0.4241, 0.009, 0.1456], ["La", 0.3446, 0.8608, 0.0282], ["La", 0.2403, 0.346, 0.6218], ["O", 0.0895, 0.4539, 0.2741], ["La", 0.7246, 0.2788, 0.5847], ["O", 0.8857, 0.4042, 0.612], ["Ca", 0.741, 0.5246, 0.2595], ["O", 0.621, 0.8426, 0.2143], ["O", 0.0475, 0.6996, 0.1033], ["Ca", 0.6753, 0.7719, 0.0479], ["O", 0.129, 0.3014, 0.459], ["O", 0.9023, 0.2659, 0.3161], ["La", 0.4666, 0.6969, 0.2395], ["O", 0.0836, 0.5623, 0.5371], ["O", 0.3628, 0.4404, 0.7724], ["O", 0.0856, 0.4365, 0.0294], ["O", 0.8455, 0.6387, 0.4069], ["O", 0.3626, 0.2243, 0.9152], ["O", 0.6463, 0.1385, 0.4327], ["Ca", 0.4812, 0.4052, 0.1163], ["O", 0.5567, 0.5306, 0.2348], ["O", 0.8881, 0.2098, 0.9727], ["O", 0.3456, 0.7002, 0.6089], ["O", 0.6589, 0.8821, 0.4493], ["O", 0.6069, 0.2665, 0.1428], ["La", 0.5398, 0.9811, 0.3205], ["La", 0.2529, 0.3645, 0.3267], ["La", 0.2467, 0.6283, 0.4544], ["La", 0.7516, 0.1005, 0.8174], ["O", 0.112, 0.4012, 0.7572], ["Ca", 0.4797, 0.1565, 0.0521], ["La", 0.7088, 0.5092, 0.7959], ["O", 0.5622, 0.6359, 0.7732], ["Ca", 0.9819, 0.7388, 0.5201], ["O", 0.491, 0.7259, 0.0393], ["Ca", 0.5159, 0.4632, 0.3953], ["O", 0.8659, 0.1441, 0.6612], ["Ca", 0.2674, 0.0982, 0.7824], ["La", 0.1952, 0.5724, 0.1382], ["O", 0.1484, 0.9324, 0.0569], ["La", 0.2648, 0.9389, 0.4737], ["O", 0.5572, 0.6168, 0.488], ["O", 0.8232, 0.6328, 0.6755], ["O", 0.3496, 0.2734, 0.1925], ["O", 0.9438, 0.9568, 0.8614], ["O", 0.349, 0.4387, 0.4977], ["O", 0.1803, 0.9714, 0.6536], ["La", 0.2685, 0.0957, 0.2189], ["O", 0.8416, 0.7332, 0.9353], ["O", 0.7408, 0.3087, 0.803], ["O", 0.4218, 0.8276, 0.3937], ["La", 0.0348, 0.084, 0.9869], ["La", 0.0511, 0.7968, 0.9408], ["Ca", 0.7846, 0.0095, 0.5094], ["O", 0.5959, 0.1442, 0.9126], ["La", 0.5301, 0.7964, 0.5571], ["O", 0.4302, 0.9546, 0.6088], ["O", 0.1038, 0.1728, 0.8408], ["La", 0.9815, 0.3268, 0.1467]]}, "run_times": ["r²SCAN and HSE06 on the channel's crystal in our DFT code (4 atoms): 11 s on 16 vCPUs (Intel Xeon).", "melt, quench and vibrations of the glass with PET-MAD, 6 runs (99 atoms): 762 to 4,415 s each on 4 vCPUs (AMD EPYC, Intel Xeon).", "r²SCAN relaxation of the glass in our DFT code, 6 runs (99 atoms): 246 to 858 s each on 16 vCPUs (AMD EPYC, Intel Xeon).", "levels of the glass in our DFT code, once with HSE06 and twice with dielectric-dependent PBE0, 6 runs (99 atoms): 327 to 1,084 s each on 16 vCPUs (AMD EPYC, Intel Xeon).", "melt and quench of the insulator on the channel with PET-MAD, 10 runs (276 atoms): 715 to 1,442 s each on 16 vCPUs (AMD EPYC, Intel Xeon).", "r²SCAN relaxation of the stack in our DFT code, 10 runs (366 atoms): 566 to 914 s each on 16 vCPUs (AMD EPYC, Intel Xeon)."]}